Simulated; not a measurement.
{"title": "A matched pair for the selective deposition of Mo: MoO₂(acac)₂, with no inhibitor, on H-terminated Si and on Si₃N₄", "precursor": "MoO₂(acac)₂ [bis(acetylacetonato)dioxomolybdenum]", "co-reactant": "H₂ [hydrogen]", "series": ["Selective deposition: MoO₂(acac)₂ [bis(acetylacetonato)dioxomolybdenum], with no inhibitor, on two surfaces. The first is each member in turn, and the second is amorphous Si₃N₄ with 4.3 NH₂ and 4.3 NH per nm²", "Selective deposition: each precursor, with no inhibitor, on two surfaces. The first is Si(100)-(2×1), with one H on each dimer atom, and the second is amorphous Si₃N₄ with 4.3 NH₂ and 4.3 NH per nm²"], "method": "Plane-wave PAW DFT, on periodic slabs. Learned potentials quenched any glass and proposed the poses and paths, and r²SCAN+rVV10 refined the lowest, so it gives the structures, bond lengths and charges. The other functionals' energies are single points on those structures, with hybrids only where the slab has a gap. A lower pose or path may exist, and only a few sorts of first reaction were searched.", "known_errors": "Such calculations failed our test of whether they predict a measured selectivity. A kinetic rule, which we fixed beforehand, turned their energies into a call of growth on one surface, on the other, or with no selectivity. It was right for 22 of 50 published cases (44%), where always saying “no selectivity” is right for 25. Of the 25 selective cases it got 6 and had 3 backwards, and it called 9 of the other 25 selective. Where all the functionals agreed it was right for 19 of 38. On 24 further cases it got 11, as does that same guess. This tests the slabs, the energies and that rule together, and says nothing of any one energy's accuracy. The simpler comparisons of rates that are given here weren't tested themselves, and neither they nor the methods' agreement should be read as a forecast of whether or where a film grows. Each surface is one small, ideal patch, which is taken to stay as it is. A rate is that of the most reactive site that was found, however scarce, so a face with few such sites can seem as reactive as one with many. Steps, grain boundaries, dirt, later reactions, the precursor's decomposition in the gas and the growth of nuclei are left out, so a ratio of first steps' rates isn't a film's selectivity. This method's transition states missed our check against measurements: r²SCAN+rVV10 put 18 of 19, mostly of small molecules on silicon and metals, lower against the gas than experiments do, and was off by 0.38 eV on average (76% of their mean size, or 3.7 decades in a rate at 250 °C), and rev-vdW-DF2 by 0.30 eV (59%). A second check judged r²SCAN+rVV10's mean errors by pass marks that we fixed beforehand. Its measurements are mostly of small molecules, and its desorptions mostly of weakly bound ones, near 200 K. The 55 free-energy barriers to desorption from metals were 22% off, mostly too high, which passes, but is no better than guessing one value for all (rev-vdW-DF2 was 30% off, mostly too low, and misses). Without Au and Ag r²SCAN+rVV10's error is 32%, which would miss. The 31 on bare oxides and graphite were 18% off, which passes (rev-vdW-DF2 was 29% off, and misses). The 20 prefactors of desorption were 1.5 decades off, mostly too high, which only just passes, but is no better than guessing one value for all. The 16 free-energy barriers to a first reaction on metals were 26% off, mostly too low, which misses (rev-vdW-DF2 was 26% off, mostly too low, and misses). The 14 free-energy barriers to a layer's decomposition on metals were 51% off, mostly too high, which misses, and is no better than guessing one value for all (rev-vdW-DF2 was 50% off, and misses). The worst was four times too high, in a perfect layer that left its fragments no free site, and 3 more layers gave no value. The 10 chances that a precursor reacts at a collision were 4.2 decades off, too high in 8, which misses, and is no better than guessing one value for all (rev-vdW-DF2 was 4.0 decades off, too high in 8, and misses). About half of those references are our estimates from the dose that saturates a face, whereas the calculation is for its best site. The 12 chances that H₂ or CH₄ reacts at a collision with a metal were 1.6 decades off, too high in 12, which passes (rev-vdW-DF2 was 1.0 decades off, too high in 10, and passes). The 43 full layers' densities were 27% off, which misses. On metals the outcome was right for 42 of 43 molecules that react on heating, and 18 of 27 that leave whole, which misses. Another 5 of its slowest cases hadn't ended. No rate was checked for a precursor of Mo, Ru or Hf, on a native oxide, or for any precursor on a layer. Our H-terminated Si(100) is taken to keep all its H, but a dimer's loss of H₂ costs only 2.2 eV on average in r²SCAN+rVV10. So a hot face has some bare dimers, whose reactions are left out, and can outweigh those that are given. The Si₃N₄ slab isn't in its lowest form. The values here count from the slab as it was prepared, unless they say otherwise.", "definitions": "Energies are electronic ones, in eV, with no zero-point term. A binding energy, a top and a reaction energy count from the surface and the molecule apart, and are negative where they lie lower. A reaction's top is its highest saddle, or what stands in for one, and its products may lie higher still. Its barrier is that top above the whole molecule's bound state, as it's given. No barrier was searched between that state and the gas or a path's start, so the desorption barrier is taken as the binding's size. A reaction's values are those of the site where its path was followed, and its product may lie lower at another. A table of the fastest reaction's rates takes each method's own fastest at each temperature. A star marks what is bound to the surface, and ·H a molecule or ligand that has taken up a hydrogen.", "rates": {"about": "Rates are by transition-state theory, from each named method's energies on r²SCAN+rVV10's structures, with a value for each temperature. The spread is the range of the methods' logarithms. rev-vdW-DF2 and optB88-vdW are close kin, so their agreement shows little. Gases are ideal, with their translation, rigid rotation, symmetry number and spin. Calculated vibrations are r²SCAN+rVV10's harmonic ones, of the whole molecule and of the surface's light atoms that it engages. A small imaginary one counts as real, and any under 50 cm⁻¹ is raised to that. Estimated vibrations come from a rule of ours, which turns a gas's rigid motions into soft vibrations and is fitted to calculated ones, so their prefactors are only typical ones. On 919 calculated states, most of them outside that fit, it misses the free energy's thermal part by 12% on average (about 13-fold in a rate at 280 °C), and by far more with bulky ligands, so it's shifted to match a like calculated state where there is one. Where H₂ meets a precursor's fragment, the estimate for a top or an added product is instead the median of the like calculated ones, which misses those by 7% on average. Every site is taken to cover 0.2 nm², to match the calculated one, to ignore its neighbours and to trap each molecule that strikes it while it's empty. Desorption follows from that by detailed balance. “At once” marks a constant over kT/h, about 10¹³ s⁻¹, where this theory fails and no spread is given. A reaction's rate is how fast an unreacted site is converted for good, if that were its only reaction. A product can fall back until its by-product leaves, or until a further step uses it up, which is assumed to take a second. Only the time that a site spends unreacted is counted, so a rate can exceed that step's. The rate includes the wait for a molecule, so it can't exceed the collisions, and methods that all reach that limit may still differ on the barrier. Tunnelling, other conformers and a weakly bound molecule's free gliding are left out, so the spread isn't the whole error. These are single steps on an ideal face, and not rates of growth.", "celsius": [150, 250, 350], "pressures_Pa": {"precursor": 10, "co-reactant": 100}}, "surfaces": {"H-terminated Si": {"is": "Si(100)-(2×1), with one H on each dimer atom", "note": "This is the flat monohydride, whereas a wafer that was last cleaned in HF is rougher and richer in H.", "slab's_band_edges_from_the_vacuum_eV": {"r²SCAN+rVV10": {"highest_filled": -5.39, "lowest_empty": -3.4}, "HSE06-D3(BJ)": {"highest_filled": -5.63, "lowest_empty": -3.21}}}, "Si₃N₄": {"is": "amorphous Si₃N₄ with 4.3 NH₂ and 4.3 NH per nm²", "note": "This is one patch of 1.2 nm² of one glass, whose sites differ from each other and from other patches'. Its top has tetrahedra that share an edge, which may be unusually reactive.", "slab's_band_edges_from_the_vacuum_eV": {"r²SCAN+rVV10": {"highest_filled": -4.53, "lowest_empty": -0.76}, "HSE06-D3(BJ)": {"highest_filled": -5.15, "lowest_empty": -0.75}}}}, "precursor_on_the_clean_surfaces": {"H-terminated Si": {"cell": "2.36 nm², 160 atoms before the gas, 2×2 k-points and 540 eV", "doubts": ["Some of these results are doubtful; see the notes after them."], "whole_molecule": {"held_by": "no bond or hydrogen bond, going by distances", "shortest_distances_Å": {"its O to the face's Si": 3.19}, "binding_energy_eV": {"r²SCAN+rVV10": -0.78, "rev-vdW-DF2": -0.76, "optB88-vdW": -1.01, "HSE06-D3(BJ)": -1.02, "ωB97M-V": -0.94, "spread": "0.26 eV (33%)"}, "vibrations": "calculated", "desorption": {"log10_prefactor_per_second_at_250_C": 17.8, "log10_rate_constant_per_second": {"r²SCAN+rVV10": [9.7, 11.3, 12.3], "rev-vdW-DF2": [10.0, 11.5, 12.5], "optB88-vdW": [7.0, 9.1, 10.5], "HSE06-D3(BJ)": [6.9, 9.0, 10.4], "ωB97M-V": [7.9, 9.8, 11.1], "spread": [3.1, 2.5, 2.1]}}}, "fastest_reaction_by_r²SCAN+rVV10_at_250_C": {"equation": "MoO₂(acac)₂ → MoC₁₀H₁₄O₅* + O*", "sort": "a reaction in which the face's Si–Si bond parts", "lengths_at_its_top_Å": {"Si–Si, parting": 2.65, "O–Si, forming": 1.76}, "barrier_eV": {"r²SCAN+rVV10": 0.61, "rev-vdW-DF2": 0.56, "HSE06-D3(BJ)": 0.77}, "top_eV": {"r²SCAN+rVV10": -0.17, "rev-vdW-DF2": -0.19, "optB88-vdW": -0.42, "HSE06-D3(BJ)": -0.25, "spread": "0.25 eV (147%)"}, "reaction_energy_eV": {"r²SCAN+rVV10": -1.62, "rev-vdW-DF2": -1.45, "optB88-vdW": -1.78, "HSE06-D3(BJ)": -2.1, "spread": "0.65 eV (40%)"}, "vibrations": "calculated", "log10_prefactor_per_second_at_250_C": 11.5}, "log10_rate_of_the_fastest_reaction_per_site_per_second": {"r²SCAN+rVV10": [-1.2, -1.6, -3.3], "rev-vdW-DF2": [-1.0, -2.6, -4.6], "optB88-vdW": [1.7, 0.5, -1.9], "HSE06-D3(BJ)": [-0.2, -0.7, -1.0], "spread": [2.9, 3.1, 3.6]}, "other_reactions": [{"equation": "Si–H* + MoO₂(acac)₂ → Si–(MoO₂(acac)₂·H)*", "doubts": ["Some of these results are doubtful; see the notes after them."], "r²SCAN+rVV10": {"top_eV": 0.24, "reaction_energy_eV": -1.58}, "notes_on_the_results": {"doubts": ["The total spin changes on its way, and that crossing wasn't calculated."]}}, {"equation": "MoO₂(acac)₂ → MoO₂(acac)* + acac*, opening one of the face's Si–Si bonds", "doubts": ["Some of these results are doubtful; see the notes after them."], "r²SCAN+rVV10": {"top_eV": 0.96, "reaction_energy_eV": -0.32}, "notes_on_the_results": {"doubts": ["At 250 °C its product mostly falls back.", "Its saddle is DFT's version of a proposed path's top, and wasn't joined to the reactants and the product, so a higher one may lie on the way."]}}, {"equation": "Si–H* + MoO₂(acac)₂ → Si–MoO₂(acac)* + Hacac", "r²SCAN+rVV10": {"top_eV": 1.34}}], "notes_on_the_results": {"doubts": ["D3's coefficients for Mo switch near these structures, by a step of about 0.11 eV for each such atom, so HSE06-D3(BJ)'s values are less sure."]}}, "Si₃N₄": {"cell": "2.33 nm², 210 atoms before the gas, 1×1 k-points and 540 eV", "doubts": ["Some of these results are doubtful; see the notes after them."], "whole_molecule": {"held_by": "1 hydrogen bond between its O and the face's H", "shortest_distances_Å": {"its O to the face's H": 2.16}, "bader_charge_of_the_bound_molecule_e": -0.04, "binding_energy_eV": {"r²SCAN+rVV10": -1.21, "rev-vdW-DF2": -1.01, "optB88-vdW": -1.36, "HSE06-D3(BJ)": -1.36, "spread": "0.35 eV (29%)"}, "vibrations": "calculated", "desorption": {"log10_prefactor_per_second_at_250_C": 19.5, "log10_rate_constant_per_second": {"r²SCAN+rVV10": [6.3, 8.9, 10.6], "rev-vdW-DF2": [8.6, 10.7, 12.1], "optB88-vdW": [4.5, 7.4, 9.3], "HSE06-D3(BJ)": [4.5, 7.4, 9.3], "spread": [4.1, 3.3, 2.8]}}}, "fastest_reaction_by_r²SCAN+rVV10_at_250_C": {"equation": "N–H* + MoO₂(acac)₂ → N–MoO₂(acac)* + Hacac", "doubts": ["Some of these results are doubtful; see the notes after them."], "sort": "exchange of its acac with the face's N–H", "lengths_at_its_top_Å": {"N–H, parting": 1.5, "H–O, forming": 1.1, "Mo–N, forming": 2.06}, "barrier_eV": {"r²SCAN+rVV10": 0.72, "rev-vdW-DF2": 0.68, "optB88-vdW": 0.71, "HSE06-D3(BJ)": 0.66, "spread": "0.06 eV (8%)"}, "top_eV": {"r²SCAN+rVV10": -0.49, "rev-vdW-DF2": -0.33, "optB88-vdW": -0.65, "HSE06-D3(BJ)": -0.7, "ωB97M-V": -0.49, "spread": "0.37 eV (76%)"}, "the_same_with_the_product_settled_to_a_lower_form_which_the_rates_do_not_use_eV": {"r²SCAN+rVV10": -0.21, "rev-vdW-DF2": -0.21, "optB88-vdW": -0.33, "ωB97M-V": -0.25}, "desorption_barrier_of_the_by_product_eV": {"r²SCAN+rVV10": 0.81, "rev-vdW-DF2": 0.62, "optB88-vdW": 0.84, "HSE06-D3(BJ)": 0.69, "ωB97M-V": 0.86, "spread": "0.24 eV (30%)"}, "vibrations": "calculated", "log10_prefactor_per_second_at_250_C": 12.6, "notes_on_the_results": {"doubts": ["Another proposed path, which might be lower, came to nothing in DFT."]}}, "log10_rate_of_the_fastest_reaction_per_site_per_second": {"r²SCAN+rVV10": [3.0, 1.9, 1.1], "rev-vdW-DF2": [1.2, 0.4, -0.2], "optB88-vdW": [4.0, 3.3, 2.4], "HSE06-D3(BJ)": [4.1, 3.7, 2.8], "spread": [2.9, 3.3, 3.0]}, "other_reactions": [{"equation": "N–H* + MoO₂(acac)₂ → N–MoO(OH)(acac)₂*", "doubts": ["Some of these results are doubtful; see the notes after them."], "r²SCAN+rVV10": {"top_eV": -0.32, "reaction_energy_eV": -0.7}, "notes_on_the_results": {"doubts": ["At 250 °C its product mostly falls back.", "Its reaction energy is that of a lower form of the product, to which no way was calculated."]}}], "notes_on_the_results": {"doubts": ["D3's coefficients for Mo switch near these structures, by a step of about 0.13 eV for each such atom, so HSE06-D3(BJ)'s values are less sure."]}}}, "co_reactant_on_the_clean_surface": {"H-terminated Si": {"cell": "1.18 nm², 80 atoms before the gas, 2×2 k-points and 510 eV", "whole_molecule": {"held_by": "no bond or hydrogen bond, going by distances", "shortest_distances_Å": {"its H to the face's H": 2.64}, "binding_energy_eV": {"r²SCAN+rVV10": -0.04, "rev-vdW-DF2": -0.05, "optB88-vdW": -0.07, "HSE06-D3(BJ)": -0.08, "ωB97M-V": -0.08, "spread": "0.04 eV"}, "vibrations": "calculated", "desorption": {"log10_prefactor_per_second_at_250_C": 12.4, "log10_rate_constant_per_second": {"r²SCAN+rVV10": ["at once", 12.9, 12.8], "rev-vdW-DF2": [12.8, 12.8, 12.7], "optB88-vdW": [12.6, 12.6, 12.6], "HSE06-D3(BJ)": [12.5, 12.5, 12.4], "ωB97M-V": [12.5, 12.5, 12.5], "spread": [null, 0.4, 0.4]}}}, "fastest_reaction_by_r²SCAN+rVV10_at_250_C": {"equation": "H₂ → H* + H*, opening one of the face's Si–Si bonds", "sort": "scission of its H–H bond", "lengths_at_its_top_Å": {"H–H, parting": 0.88, "Si–Si, parting": 3.15, "H–Si, forming": 1.79}, "barrier_eV": {"r²SCAN+rVV10": 2.54, "rev-vdW-DF2": 2.47, "optB88-vdW": 2.51, "HSE06-D3(BJ)": 2.5, "ωB97M-V": 2.72, "spread": "0.25 eV (10%)"}, "top_eV": {"r²SCAN+rVV10": 2.5, "rev-vdW-DF2": 2.42, "optB88-vdW": 2.44, "HSE06-D3(BJ)": 2.42, "ωB97M-V": 2.64, "spread": "0.22 eV (9%)"}, "reaction_energy_eV": {"r²SCAN+rVV10": -0.21, "rev-vdW-DF2": -0.17, "optB88-vdW": -0.25, "HSE06-D3(BJ)": -0.23, "ωB97M-V": -0.33, "spread": "0.16 eV (76%)"}, "vibrations": "calculated", "log10_prefactor_per_second_at_250_C": 10.6}, "log10_rate_of_the_fastest_reaction_per_site_per_second": {"r²SCAN+rVV10": [-25.9, -20.1, -16.2], "rev-vdW-DF2": [-24.8, -19.3, -15.5], "optB88-vdW": [-25.2, -19.5, -15.7], "HSE06-D3(BJ)": [-24.8, -19.3, -15.5], "ωB97M-V": [-27.5, -21.5, -17.3], "spread": [2.7, 2.2, 1.8]}}}, "co_reactant_on_what_the_precursor_leaves_at_250_C": {"Si₃N₄": {"the_fragment": "It's the product of N–H* + MoO₂(acac)₂ → N–MoO₂(acac)* + Hacac. The fragment is taken as given. By r²SCAN+rVV10 at 250 °C and 10 Pa it forms at 10^1.9 s⁻¹ for each site. That first reaction has doubts of its own. An atom that is called the face's may be the fragment's.", "cell": "2.33 nm², 226 atoms before the gas, 1×1 k-points and 540 eV", "whole_molecule": {"held_by": "no bond or hydrogen bond, going by distances", "shortest_distances_Å": {"its H to the face's N": 2.73}, "bader_charge_of_the_bound_molecule_e": -0.01, "binding_energy_eV": {"r²SCAN+rVV10": -0.07, "rev-vdW-DF2": -0.06, "optB88-vdW": -0.09, "HSE06-D3(BJ)": -0.08, "ωB97M-V": -0.08, "spread": "0.03 eV"}, "vibrations": "calculated", "desorption": {"log10_rate_constant_per_second": {"r²SCAN+rVV10": ["at once", "at once", "at once"], "rev-vdW-DF2": ["at once", "at once", "at once"], "optB88-vdW": ["at once", "at once", "at once"], "HSE06-D3(BJ)": ["at once", "at once", "at once"], "ωB97M-V": ["at once", "at once", "at once"]}}}, "fastest_reaction_by_r²SCAN+rVV10_at_250_C": {"equation": "MoO₂(acac)* + H₂ → MoHO₂* + Hacac", "sort": "transfer of its hydrogen to the fragment's acac", "lengths_at_its_top_Å": {"H–H, parting": 0.94, "H–O, forming": 1.29, "Mo–H, forming": 1.92}, "barrier_eV": {"r²SCAN+rVV10": 1.35, "rev-vdW-DF2": 1.3, "optB88-vdW": 1.36, "HSE06-D3(BJ)": 1.35, "ωB97M-V": 1.52, "spread": "0.22 eV (16%)"}, "top_eV": {"r²SCAN+rVV10": 1.28, "rev-vdW-DF2": 1.24, "optB88-vdW": 1.28, "HSE06-D3(BJ)": 1.27, "ωB97M-V": 1.44, "spread": "0.20 eV (16%)"}, "reaction_energy_with_the_by_product_in_the_gas_eV": {"r²SCAN+rVV10": 1.28, "rev-vdW-DF2": 1.13, "optB88-vdW": 1.38, "HSE06-D3(BJ)": 1.12, "ωB97M-V": 1.2, "spread": "0.26 eV (20%)"}, "vibrations": "calculated", "log10_prefactor_per_second_at_250_C": 10.8}, "log10_rate_of_the_fastest_reaction_per_site_per_second": {"r²SCAN+rVV10": [-12.2, -9.2, -7.2], "rev-vdW-DF2": [-11.8, -8.9, -6.9], "optB88-vdW": [-12.2, -9.2, -7.2], "HSE06-D3(BJ)": [-12.1, -9.1, -7.1], "ωB97M-V": [-14.2, -10.8, -8.5], "spread": [2.4, 1.9, 1.6]}, "other_reactions": [{"equation": "MoO₂(acac)* + H₂ → MoHO(OH)(acac)*", "r²SCAN+rVV10": {"top_eV": 1.42, "reaction_energy_eV": 0.31}, "notes_on_the_results": {"doubts": ["At 250 °C its product mostly falls back."]}}]}}, "comparison": {"about": "These are calculated steps on ideal slabs, and no forecast of whether or where a film grows, even where the methods agree. A rule that we built on such steps called 22 of 50 published cases of selective deposition rightly (44%), where always saying “no selectivity” gets 25. What follows comes from the same states as the rates above. The precursor's uptake is how often an empty site gains it for at least a second. Where the bound molecule stays that long, every collision is assumed to count, less any that a calculated saddle before that state turns back. Otherwise it's the collisions times the chance of its likeliest reaction that leaves its central atom there. It has a range where a product can fall back or carry that atom off, or where the whole molecule, if it ignored its neighbours, would fill most sites but leaves within a second, as the further step that uses that state up takes a second or no time. Where r²SCAN+rVV10 has a by-product leave within that second, its calculated exit is the further step, and gives no range.", "log10_of_the_precursor's_uptake_on_H-terminated Si_over_that_on_Si₃N₄": {"r²SCAN+rVV10": [-4.2, -3.4, "-4.4 to -2.7"], "rev-vdW-DF2": [-2.1, "-2.9 to -1.6", "-4.4 to -1.3"], "optB88-vdW": [-2.4, -2.8, "-4.3 to -2.0"], "HSE06-D3(BJ)": [-4.4, -4.4, -3.7], "spread": [2.3, 2.8, 2.4]}, "at_250_C": "By r²SCAN+rVV10, on H-terminated Si the precursor is taken up by reacting (MoO₂(acac)₂ → MoC₁₀H₁₄O₅* + O*), at about 10^-2 s⁻¹. On Si₃N₄ the precursor is taken up by reacting (N–H* + MoO₂(acac)₂ → N–MoO₂(acac)* + Hacac), at about 10^2 s⁻¹. On Si₃N₄ that reaction may have an easier way than the one that is given, so the rate may be too low. Its calculated uptake is at least tenfold faster on Si₃N₄ by all 4 methods. It's over 1 s⁻¹ on both by optB88-vdW."}, "run_times": {"about": "Measured hours of all the calculations that this pair draws on, most of which other records share. A card is a GPU.", "programs": ["dft", "dft", "PET-MAD-S 1.6.0", "dft-python", "simple-dftd3 1.7"], "r²SCAN+rVV10": {"core_hours": 2171.88}, "rev-vdW-DF2": {"core_hours": 64.14}, "optB88-vdW": {"core_hours": 50.57}, "HSE06-D3(BJ)": {"core_hours": 461.15, "card_hours": 0.04}, "ωB97M-V": {"core_hours": 865.21, "card_hours": 0.12}, "searches, and other runs": {"core_hours": 1565.84, "card_hours": 0.5}}}